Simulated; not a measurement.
{"material": "PtPb₄ on O-terminated diamond(001)", "family": "contacts to diamond", "design": {"semiconductor": "diamond", "face": "(001)", "contact": "PtPb4", "termination": "O"}, "name": "PtPb₄ on O-terminated diamond(001)", "semiconductor": "diamond", "semiconductor_face": "(001)", "contact": "PtPb4", "contact_structure": "relaxed from COD 1539051", "contact_space_group": "P4/nbm", "spin": "none, so any magnetic order is left out", "terminating_element": "O", "segregated_element": null, "method": "Periodic cells of alternating semiconductor and contact, each with two interfaces and its own orientation of the contact, which takes the strain. The learned potential PET-MAD chose each cell's endings and arrangement. Our DFT code then relaxed all but the semiconductor's middle in r²SCAN (PAW, 480 eV). A barrier joins r²SCAN's Fermi level to the bulk's HSE06 band edges through the electrostatic potential in that middle, with spin–orbit coupling in the valence edge. It and the interface energy are means of the cell's two interfaces. The interface energy is against the bulk semiconductor and the strained contact, whose strain energy is the learned potential's, at the chemical potentials given, which are in the middle of any range that is left free, and against the pure element for any added atoms. That with no reservoir has each cell at the potentials that favour it least, of those that the two crystals allow. A relaxation has settled once its forces are under 0.12 eV/Å and the next step promises under 0.03 eV, or once they are under 0.35 eV/Å and two steps have gained under 0.03 eV.", "check_against_measurements": {"summary": "This method failed its comparison with measurements on such contacts. Against published hole barriers of 38 contacts on bare or terminated diamond, it was 0.62 eV off (root mean square), and 0.31 eV too high on average. The difference between two contacts or terminations was 0.66 eV off, which ties with the 0.67 eV of predicting none. Compounds and interface energies are unchecked. That comparison came before terminated faces were made to keep their order, and a rerun of most of those cases was no better. The calculated gap is 5.30 eV, against a measured 5.47 (as quoted by Baumann and Nemanich, Journal of Applied Physics 83, 2072, 1998). So these values are this method's, and aren't known to be a real contact's.", "properties": {}}, "notes": ["with one cell, the barrier is that of the arrangement found, and another search could give a different one", "the interface energy includes the added atoms' binding, against their own gas or crystal, so it can be negative", "every interface is clean and at 0 K; the search lets the outer 3 to 4 Å of each crystal mix, which for a reactive metal can take up most or all of the contact, as that may be only 11 Å thick", "the search is short and can miss the lowest arrangement, and the barriers have no image lowering or band bending", "the k-mesh is shifted to leave out the zone's centre, so states at a band's very edge aren't sampled; a negative barrier means that the Fermi level lies in the band, and its size is rough", "VASP supplied the band edges' small steps from the k-mesh to the true extrema, and the spin–orbit shift", "each face has one terminating atom for each of its outer atoms, and the search favoured arrangements that keep that layer on it under the contact"], "electron_barrier_eV": 3.03, "hole_barrier_eV": 2.27, "hse06_band_gap_eV": 5.3, "interface_energy_J_per_m2": -1.77, "interface_energy_with_no_reservoir_J_per_m2": -1.77, "values_are": "means over the cells", "cells_without_a_result": 0, "barrier_standard_error_eV": 0.52, "barrier_standard_error_is": "from the 0.52 eV by which such a contact's cells usually scatter", "chemical_potentials_against_the_elements_eV": {"C": 0.0, "Pt": -0.42, "Pb": -0.1}, "cells": [{"contact_face": "(001)", "contact_strains_percent": [5.6, 5.6], "area_angstrom2": 50.7, "formula": "C168O16Pb24Pt6", "electron_barrier_eV": 3.03, "hole_barrier_eV": 2.27, "interface_energy_J_per_m2": -1.77, "k_mesh": [4, 4, 1], "largest_force_eV_per_angstrom": 0.341, "relaxation_settled": true, "thickest_mixed_layer_angstrom": 0.0, "contact_atoms": 30, "contact_atoms_over_3.6_angstrom_from_the_semiconductors": 28, "structure_from_the_learned_potential": {"lattice_angstrom": [[5.035, 5.035, 0.0], [-5.035, 5.035, 0.0], [1.871, -0.242, 39.658]], "species": ["Pb", "Pb", "Pb", "Pb", "Pt", "Pt", "Pb", "Pb", "Pb", "Pb", "O", "O", "O", "O", "O", "O", "O", "O", "C", "C", "C", "C", "C", "C", "C", "C", "C", "C", "C", "C", "C", "C", "C", "C", "C", "C", "C", "C", "C", "C", "C", "C", "C", "C", "C", "C", "C", "C", "C", "C", "C", "C", "C", "C", "C", "C", "C", "C", "C", "C", "C", "C", "C", "C", "C", "C", "C", "C", "C", "C", "C", "C", "C", "C", "C", "C", "C", "C", "C", "C", "C", "C", "C", "C", "C", "C", "C", "C", "C", "C", "C", "C", "C", "C", "C", "C", "C", "C", "C", "C", "C", "C", "C", "C", "C", "C", "C", "C", "C", "C", "C", "C", "C", "C", "C", "C", "C", "C", "C", "C", "C", "C", "C", "C", "C", "C", "C", "C", "C", "C", "C", "C", "C", "C", "C", "C", "C", "C", "C", "C", "C", "C", "C", "C", "C", "C", "C", "C", "C", "C", "C", "C", "C", "C", "C", "C", "C", "C", "C", "C", "C", "C", "C", "C", "C", "C", "C", "C", "C", "C", "C", "C", "C", "C", "C", "C", "C", "C", "C", "C", "C", "C", "C", "C", "C", "C", "O", "O", "O", "O", "O", "O", "O", "O", "Pb", "Pb", "Pb", "Pb", "Pt", "Pt", "Pb", "Pb", "Pb", "Pb", "Pb", "Pb", "Pb", "Pb", "Pt", "Pt", "Pb", "Pb", "Pb", "Pb"], "cartesian_positions_angstrom": [[3.53, 5.6, -14.42], [-3.197, 5.592, -14.382], [0.14, 4.037, -14.39], [0.158, 7.513, -14.213], [2.532, 3.079, -13.06], [-2.272, 3.148, -12.94], [1.933, 5.577, -11.661], [-1.456, 5.697, -11.628], [0.16, 2.233, -11.597], [0.56, 8.813, -10.873], [1.27, 7.492, -9.258], [-3.754, 5.1, -9.26], [1.291, 2.53, -9.17], [1.223, 5.006, -9.167], [-1.225, 3.779, -8.804], [3.757, 3.779, -8.811], [3.776, 6.291, -8.792], [-1.263, 6.291, -8.788], [1.26, 7.957, -8.006], [-3.77, 4.636, -8.005], [-1.259, 2.528, -7.976], [1.263, 2.498, -7.97], [-1.26, 5.023, -7.97], [-1.257, 7.546, -7.974], [3.788, 5.039, -7.974], [1.252, 5.052, -7.967], [-0.004, 2.51, -7.126], [-2.518, 2.563, -7.12], [-2.512, 7.543, -7.123], [2.523, 5.045, -7.128], [-2.518, 4.987, -7.116], [0.0, 10.032, -7.12], [0.003, 7.596, -7.121], [-0.006, 5.04, -7.116], [2.506, 6.315, -6.243], [0.012, 1.241, -6.242], [-2.529, 6.277, -6.241], [0.012, 6.311, -6.237], [0.003, 3.772, -6.224], [2.51, 3.773, -6.224], [-2.49, 3.775, -6.19], [-0.034, 8.812, -6.196], [-1.259, 1.261, -5.349], [-1.259, 6.296, -5.344], [-3.774, 6.287, -5.348], [1.26, 6.302, -5.342], [1.253, 3.778, -5.338], [1.256, 8.81, -5.327], [-1.246, 3.774, -5.323], [3.764, 3.776, -5.319], [1.258, 2.51, -4.451], [-3.78, 5.036, -4.447], [1.259, 5.041, -4.45], [3.765, 5.04, -4.448], [-1.253, 2.514, -4.449], [-1.25, 5.035, -4.448], [-1.258, 7.551, -4.441], [1.26, 7.554, -4.447], [0.0, 0.0, -3.561], [0.0, 2.518, -3.561], [-2.518, 2.518, -3.561], [-2.518, 5.036, -3.561], [2.518, 2.518, -3.561], [2.518, 5.036, -3.561], [0.0, 5.036, -3.561], [0.0, 7.553, -3.561], [0.0, 1.259, -2.67], [0.0, 3.777, -2.67], [-2.518, 3.777, -2.67], [-2.518, 6.294, -2.67], [2.518, 3.777, -2.67], [2.518, 6.294, -2.67], [0.0, 6.294, -2.67], [0.0, 8.812, -2.67], [-3.777, 3.777, -1.78], [1.259, 1.259, -1.78], [-1.259, 1.259, -1.78], [-1.259, 3.777, -1.78], [-1.259, 6.294, -1.78], [3.777, 3.777, -1.78], [1.259, 3.777, -1.78], [1.259, 6.294, -1.78], [-3.777, 5.036, -0.89], [1.259, 2.518, -0.89], [-1.259, 2.518, -0.89], [-1.259, 5.036, -0.89], [-1.259, 7.553, -0.89], [3.777, 5.036, -0.89], [1.259, 5.036, -0.89], [1.259, 7.553, -0.89], [-2.518, 2.518, 0.0], [-2.518, 5.036, 0.0], [0.0, 0.0, 0.0], [0.0, 2.518, 0.0], [0.0, 5.036, 0.0], [0.0, 7.553, 0.0], [2.518, 2.518, 0.0], [2.518, 5.036, 0.0], [-2.518, 3.777, 0.89], [-2.518, 6.294, 0.89], [0.0, 1.259, 0.89], [0.0, 3.777, 0.89], [0.0, 6.294, 0.89], [0.0, 8.812, 0.89], [2.518, 3.777, 0.89], [2.518, 6.294, 0.89], [-1.259, 1.259, 1.78], [-1.259, 3.777, 1.78], [-3.777, 3.777, 1.78], [1.259, 1.259, 1.78], [1.259, 3.777, 1.78], [1.259, 6.294, 1.78], [-1.259, 6.294, 1.78], [3.777, 3.777, 1.78], [-1.259, 2.518, 2.67], [-1.259, 5.036, 2.67], [-3.777, 5.036, 2.67], [1.259, 2.518, 2.67], [1.259, 5.036, 2.67], [1.259, 7.553, 2.67], [-1.259, 7.553, 2.67], [3.777, 5.036, 2.67], [0.0, 0.0, 3.561], [0.0, 2.518, 3.561], [-2.518, 2.518, 3.561], [-2.518, 5.036, 3.561], [2.518, 2.518, 3.561], [2.518, 5.036, 3.561], [0.0, 5.036, 3.561], [0.0, 7.553, 3.561], [-0.002, 3.776, 4.446], [-0.0, 6.292, 4.446], [-2.52, 3.773, 4.447], [0.001, 1.258, 4.447], [-2.516, 6.296, 4.45], [2.516, 3.776, 4.45], [2.521, 6.295, 4.447], [0.003, 8.814, 4.448], [-1.262, 3.777, 5.334], [3.782, 6.296, 5.335], [1.257, 6.29, 5.334], [-3.776, 3.777, 5.336], [1.26, 1.264, 5.335], [-1.257, 6.3, 5.336], [1.254, 3.781, 5.334], [-1.255, 8.818, 5.335], [1.258, 7.546, 6.222], [-1.263, 5.038, 6.224], [1.255, 5.034, 6.228], [-1.254, 2.514, 6.223], [-3.776, 5.039, 6.225], [1.256, 2.528, 6.226], [-1.261, 7.564, 6.225], [3.777, 5.042, 6.231], [2.518, 7.545, 7.098], [-2.521, 5.039, 7.108], [2.516, 2.533, 7.102], [2.515, 5.033, 7.116], [-0.001, 2.513, 7.126], [-0.009, 5.035, 7.124], [-5.028, 5.038, 7.128], [0.0, 7.551, 7.124], [-2.518, 3.754, 7.974], [-2.524, 6.322, 7.974], [2.514, 6.283, 8.0], [2.52, 3.789, 7.999], [-0.025, 6.277, 8.017], [-0.02, 3.788, 8.019], [0.02, 1.246, 8.023], [0.017, 8.825, 8.019], [-1.302, 3.779, 8.897], [-1.246, 1.258, 8.898], [1.237, 6.296, 8.9], [-1.307, 6.292, 8.899], [-3.736, 3.787, 8.908], [1.255, 3.781, 8.9], [-1.25, 8.808, 8.9], [-3.735, 6.293, 8.909], [-1.256, 2.521, 9.726], [1.238, 7.554, 9.735], [1.282, 2.524, 9.737], [-1.27, 7.554, 9.743], [3.81, 5.033, 9.758], [1.236, 5.037, 9.767], [-1.661, 5.041, 9.786], [-3.362, 5.046, 9.811], [0.0, 2.527, 10.538], [-0.002, 7.562, 10.556], [2.519, 7.499, 10.56], [2.522, 2.556, 10.582], [3.823, 5.035, 10.961], [1.264, 5.038, 10.965], [-1.195, 5.072, 11.037], [-3.755, 5.03, 11.116], [-2.321, 3.943, 12.585], [0.548, 1.579, 12.936], [-0.573, 7.019, 13.343], [2.404, 5.492, 13.952], [-0.154, 9.44, 14.638], [-2.597, 5.678, 14.853], [-0.134, 4.78, 16.061], [1.887, 8.101, 16.096], [2.954, 3.056, 16.217], [-0.035, 1.457, 16.498], [2.085, 1.981, 19.278], [0.378, 5.401, 19.234], [3.681, 5.388, 19.296], [-2.981, 3.692, 19.272], [-0.445, 7.91, 20.653], [-0.47, 2.881, 20.65], [2.04, 3.746, 21.98], [-1.286, 5.407, 22.014], [0.399, 0.373, 22.002], [2.07, 7.086, 22.075]]}, "structure_relaxed_in_r2scan": {"lattice_angstrom": [[5.035, 5.035, 0.0], [-5.035, 5.035, 0.0], [1.375, 0.559, 39.526]], "species": ["Pb", "Pb", "Pb", "Pb", "Pt", "Pt", "Pb", "Pb", "Pb", "Pb", "O", "O", "O", "O", "O", "O", "O", "O", "C", "C", "C", "C", "C", "C", "C", "C", "C", "C", "C", "C", "C", "C", "C", "C", "C", "C", "C", "C", "C", "C", "C", "C", "C", "C", "C", "C", "C", "C", "C", "C", "C", "C", "C", "C", "C", "C", "C", "C", "C", "C", "C", "C", "C", "C", "C", "C", "C", "C", "C", "C", "C", "C", "C", "C", "C", "C", "C", "C", "C", "C", "C", "C", "C", "C", "C", "C", "C", "C", "C", "C", "C", "C", "C", "C", "C", "C", "C", "C", "C", "C", "C", "C", "C", "C", "C", "C", "C", "C", "C", "C", "C", "C", "C", "C", "C", "C", "C", "C", "C", "C", "C", "C", "C", "C", "C", "C", "C", "C", "C", "C", "C", "C", "C", "C", "C", "C", "C", "C", "C", "C", "C", "C", "C", "C", "C", "C", "C", "C", "C", "C", "C", "C", "C", "C", "C", "C", "C", "C", "C", "C", "C", "C", "C", "C", "C", "C", "C", "C", "C", "C", "C", "C", "C", "C", "C", "C", "C", "C", "C", "C", "C", "C", "C", "C", "C", "C", "O", "O", "O", "O", "O", "O", "O", "O", "Pb", "Pb", "Pb", "Pb", "Pt", "Pt", "Pb", "Pb", "Pb", "Pb", "Pb", "Pb", "Pb", "Pb", "Pt", "Pt", "Pb", "Pb", "Pb", "Pb"], "cartesian_positions_angstrom": [[3.384, 5.764, -14.644], [-3.422, 5.625, -14.45], [0.059, 4.194, -14.511], [0.07, 7.486, -14.303], [2.459, 3.118, -13.316], [-2.375, 3.225, -13.13], [1.856, 5.525, -11.842], [-1.475, 5.721, -11.818], [0.012, 2.136, -11.889], [0.557, 8.849, -10.922], [1.268, 7.516, -9.27], [-3.748, 5.084, -9.257], [1.275, 2.5, -9.189], [1.242, 5.047, -9.172], [-1.226, 3.775, -8.824], [3.747, 3.783, -8.808], [3.772, 6.299, -8.794], [-1.257, 6.29, -8.78], [1.261, 7.946, -8.02], [-3.768, 4.646, -8.013], [-1.26, 2.534, -7.983], [1.261, 2.502, -7.995], [-1.258, 5.015, -7.98], [-1.258, 7.547, -7.976], [3.778, 5.05, -7.978], [1.256, 5.054, -7.978], [-0.002, 2.51, -7.133], [-2.517, 2.56, -7.134], [-2.516, 7.545, -7.128], [2.52, 5.046, -7.126], [-2.515, 4.992, -7.128], [0.002, 10.03, -7.131], [0.001, 7.596, -7.132], [-0.004, 5.046, -7.124], [2.508, 6.316, -6.246], [0.01, 1.24, -6.248], [-2.529, 6.275, -6.245], [0.01, 6.315, -6.244], [0.004, 3.776, -6.228], [2.511, 3.776, -6.225], [-2.484, 3.776, -6.203], [-0.032, 8.812, -6.204], [-1.258, 1.261, -5.35], [-1.259, 6.296, -5.35], [-3.778, 6.288, -5.349], [1.259, 6.302, -5.348], [1.256, 3.776, -5.343], [1.26, 8.811, -5.337], [-1.247, 3.777, -5.325], [3.765, 3.778, -5.326], [1.259, 2.514, -4.455], [-3.777, 5.033, -4.451], [1.259, 5.038, -4.455], [3.77, 5.039, -4.45], [-1.252, 2.517, -4.45], [-1.253, 5.039, -4.449], [-1.265, 7.552, -4.449], [1.258, 7.556, -4.45], [0.0, 0.0, -3.561], [0.0, 2.518, -3.561], [-2.518, 2.518, -3.561], [-2.518, 5.036, -3.561], [2.518, 2.518, -3.561], [2.518, 5.036, -3.561], [0.0, 5.036, -3.561], [0.0, 7.553, -3.561], [0.0, 1.259, -2.67], [0.0, 3.777, -2.67], [-2.518, 3.777, -2.67], [-2.518, 6.294, -2.67], [2.518, 3.777, -2.67], [2.518, 6.294, -2.67], [0.0, 6.294, -2.67], [0.0, 8.812, -2.67], [-3.777, 3.777, -1.78], [1.259, 1.259, -1.78], [-1.259, 1.259, -1.78], [-1.259, 3.777, -1.78], [-1.259, 6.294, -1.78], [3.777, 3.777, -1.78], [1.259, 3.777, -1.78], [1.259, 6.294, -1.78], [-3.777, 5.036, -0.89], [1.259, 2.518, -0.89], [-1.259, 2.518, -0.89], [-1.259, 5.036, -0.89], [-1.259, 7.553, -0.89], [3.777, 5.036, -0.89], [1.259, 5.036, -0.89], [1.259, 7.553, -0.89], [-2.518, 2.518, 0.0], [-2.518, 5.036, 0.0], [0.0, 0.0, 0.0], [0.0, 2.518, 0.0], [0.0, 5.036, 0.0], [0.0, 7.553, 0.0], [2.518, 2.518, 0.0], [2.518, 5.036, 0.0], [-2.518, 3.777, 0.89], [-2.518, 6.294, 0.89], [0.0, 1.259, 0.89], [0.0, 3.777, 0.89], [0.0, 6.294, 0.89], [0.0, 8.812, 0.89], [2.518, 3.777, 0.89], [2.518, 6.294, 0.89], [-1.259, 1.259, 1.78], [-1.259, 3.777, 1.78], [-3.777, 3.777, 1.78], [1.259, 1.259, 1.78], [1.259, 3.777, 1.78], [1.259, 6.294, 1.78], [-1.259, 6.294, 1.78], [3.777, 3.777, 1.78], [-1.259, 2.518, 2.67], [-1.259, 5.036, 2.67], [-3.777, 5.036, 2.67], [1.259, 2.518, 2.67], [1.259, 5.036, 2.67], [1.259, 7.553, 2.67], [-1.259, 7.553, 2.67], [3.777, 5.036, 2.67], [0.0, 0.0, 3.561], [0.0, 2.518, 3.561], [-2.518, 2.518, 3.561], [-2.518, 5.036, 3.561], [2.518, 2.518, 3.561], [2.518, 5.036, 3.561], [0.0, 5.036, 3.561], [0.0, 7.553, 3.561], [-0.001, 3.777, 4.449], [-0.002, 6.293, 4.449], [-2.517, 3.775, 4.452], [0.002, 1.258, 4.449], [-2.517, 6.296, 4.452], [2.517, 3.778, 4.452], [2.518, 6.293, 4.451], [0.002, 8.813, 4.449], [-1.257, 3.774, 5.342], [3.781, 6.29, 5.339], [1.254, 6.292, 5.339], [-3.778, 3.774, 5.342], [1.257, 1.258, 5.341], [-1.258, 6.294, 5.342], [1.254, 3.777, 5.341], [-1.255, 8.812, 5.339], [1.255, 7.546, 6.23], [-1.259, 5.034, 6.23], [1.256, 5.035, 6.234], [-1.255, 2.508, 6.228], [-3.776, 5.034, 6.231], [1.256, 2.522, 6.229], [-1.256, 7.558, 6.229], [3.781, 5.033, 6.234], [2.518, 7.538, 7.105], [-2.517, 5.033, 7.112], [2.517, 2.529, 7.104], [2.518, 5.034, 7.121], [-0.0, 2.516, 7.13], [-0.006, 5.033, 7.129], [-5.029, 5.035, 7.13], [-0.001, 7.553, 7.131], [-2.517, 3.743, 7.982], [-2.518, 6.322, 7.98], [2.52, 6.286, 8.007], [2.518, 3.782, 8.006], [-0.019, 6.283, 8.025], [-0.017, 3.785, 8.027], [0.022, 1.247, 8.028], [0.016, 8.822, 8.027], [-1.299, 3.778, 8.909], [-1.249, 1.258, 8.91], [1.252, 6.293, 8.905], [-1.302, 6.292, 8.908], [-3.737, 3.776, 8.907], [1.254, 3.772, 8.908], [-1.254, 8.81, 8.909], [-3.732, 6.29, 8.912], [-1.246, 2.518, 9.751], [1.255, 7.551, 9.747], [1.266, 2.515, 9.759], [-1.271, 7.551, 9.754], [3.793, 5.034, 9.776], [1.236, 5.033, 9.771], [-1.645, 5.039, 9.801], [-3.39, 5.034, 9.799], [-0.002, 2.515, 10.571], [0.004, 7.556, 10.555], [2.517, 7.513, 10.584], [2.517, 2.546, 10.589], [3.816, 5.031, 10.971], [1.196, 5.032, 10.966], [-1.224, 5.058, 11.048], [-3.82, 5.052, 11.046], [-2.546, 4.203, 12.671], [0.748, 2.577, 13.638], [-0.561, 7.199, 13.452], [2.62, 5.593, 13.741], [-0.014, 9.644, 14.761], [-2.563, 5.887, 15.037], [-0.052, 5.003, 16.015], [1.933, 8.058, 16.042], [3.098, 3.295, 16.356], [-0.103, 1.633, 16.62], [2.105, 1.714, 19.288], [0.446, 5.274, 19.176], [3.72, 5.262, 19.33], [-2.918, 3.514, 19.213], [-0.4, 7.75, 20.615], [-0.375, 2.73, 20.714], [2.067, 3.576, 22.006], [-1.161, 5.305, 22.044], [0.603, 0.109, 21.961], [2.179, 6.975, 22.108]]}}], "run_times": ["structure search with the learned potential PET-MAD (214 atoms): 1,025 s on 16 vCPUs (Intel Xeon).", "r²SCAN relaxation in our DFT code (214 atoms): 357 s on 16 vCPUs (AMD EPYC).", "r²SCAN single point in our DFT code (214 atoms): 861 s on 16 vCPUs (AMD EPYC)."]}